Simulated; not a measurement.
{"formula": "Th2OsSi3", "space_group": "Fmmm", "property": "relaxed structure and formation energy", "method": {"name": "r²SCAN", "program": "our DFT code", "known_error": "On alloys and other crystals with few anions or none in our tests, it missed measured formation enthalpies by 0.05 eV per atom and volumes by 1.5% on average. Its competing phases and elements may have used any of our builds. Put on one zero, their energies agreed within 0.13 meV per atom in nine of ten, but about one magnetic run in fifty ended in another state."}, "notes": ["A learned potential took the relaxation's first steps, and DFT finished it. No distortion of lower symmetry was looked for, except any that an order of spins or orbitals brings, so the crystal may be unstable against one.", "The values with spin–orbit coupling rest on a further run, with no atom moved. All the others leave it out. In our tests on ThN and ThTe, the coupling raised the formation energy by 0.01 eV per atom in our DFT code, but by 0.06 and 0.03 in VASP.", "The hull is built from a list of measured and predicted phases of these elements, in the same method. Most of those were relaxed by a learned potential and then loosely by DFT, which in a few left the potential's cell as it was.", "In our tests the cohesive energies of 22 transition metals missed by 0.4 eV per atom on average, and a compound carries its elements' errors in proportion.", "In our tests the cohesive energies of Th to Cm missed by up to 1 eV per atom.", "The states at the Fermi level are averaged over about 0.1 eV.", "A label such as Th1 counts that element's sites, in the structure's order.", "The formation energy is relative to fcc Th, hcp Os and diamond Si.", "Thorium has no stable isotope, so this crystal is radioactive."], "structure": {"cell": {"a": 8.289, "b": 8.445, "c": 14.217}, "sites": [["Th", "8f", 0.25, 0.25, 0.25], ["Th", "8h", 0, 0.2426, 0], ["Os", "8i", 0, 0, 0.1654], ["Si", "8i", 0, 0, 0.3323], ["Si", "16n", 0.2468, 0, 0.4161]], "relaxed_in": "r²SCAN", "before_relaxation": {"source": "a calculated one from the Open Quantum Materials Database", "space_group": "Fmmm", "cell": {"a": 8.31, "b": 8.384, "c": 14.255}, "sites": [["Th", "8f", 0.25, 0.25, 0.25], ["Th", "8h", 0, 0.2432, 0], ["Os", "8i", 0, 0, 0.1657], ["Si", "8i", 0, 0, 0.3328], ["Si", "16n", 0.2465, 0, 0.4163]]}}, "values": {"formation_energy_eV_per_atom": -0.802, "energy_above_hull_meV_per_atom": 0, "cohesive_energy_eV_per_atom": 6.47, "band_gap_eV": 0.0, "states_at_fermi_level_per_eV_per_atom": 0.52, "unenhanced_sommerfeld_coefficient_mJ_per_K2_per_mol_of_atoms": 1.23, "density_g_per_cm3": 9.86, "volume_Å3_per_atom": 20.73, "magnetic_order": "none", "formation_energy_with_spin_orbit_eV_per_atom": -0.807, "band_gap_with_spin_orbit_eV": 0.0, "states_at_fermi_level_with_spin_orbit_per_eV_per_atom": 0.53, "dimensions_of_bonding": 3, "is_polar": false, "nearest_neighbours_Å": {"Os–Si": 2.37, "Si–Si": 2.37, "Th–Os": 3.12, "Th–Si": 3.17}, "neighbours": {"Th1": "8 Si (4 at 3.17 and 4 at 3.18 Å) and 4 Os at 3.19 Å", "Th2": "2 Os at 3.12 Å and 10 Si (4 at 3.17, 4 at 3.21 and 2 at 3.23 Å)", "Os": "3 Si (1 at 2.37 and 2 at 2.40 Å) and 6 Th (2 at 3.12 and 4 at 3.19 Å)", "Si1": "2 Si at 2.37 Å, 1 Os at 2.37 Å and 6 Th (4 at 3.18 and 2 at 3.23 Å)", "Si2": "2 Si at 2.37 and 2.38 Å, 1 Os at 2.40 Å and 6 Th (4 at 3.17 and 2 at 3.21 Å)"}, "lowest_mixture_of_other_formulas": [{"formula": "ThOsSi2", "space_group": "P2_1/m", "share_of_atoms": 0.667, "formation_energy_eV_per_atom": -0.802, "structure_is_from": "OQMD"}, {"formula": "ThSi", "space_group": "Pnma", "share_of_atoms": 0.333, "formation_energy_eV_per_atom": -0.718, "structure_is_from": "the Materials Project"}], "energy_above_that_mixture_meV_per_atom": -28}, "notes_on_the_results": {"notes": ["Another structure of this formula, one from the Materials Project in space group Imm2, lies 59 meV per atom above the crystal.", "The relaxed crystal is itself among the listed phases, one from OQMD.", "No lower state came from starting with parallel or opposed spins."]}, "run_times": {"relaxation_and_ground_state": ["The learned potential PET-MAD, first guess at the structure, which DFT may not use (12 atoms): 24 s on 4 vCPUs (AMD EPYC).", "Our DFT code, r²SCAN single point, 7 runs (12 atoms): from 14 s (144 k-points, light settings) to 61 s (147 k-points, spin-polarised, light settings) on 4 vCPUs (Intel Xeon), summing to 3.4 min.", "Our DFT code, r²SCAN single point, 5 runs: from 5 s (12 atoms, 360 k-points) to 33 s (24 atoms, 72 k-points, spin-polarised, light settings) on 16 vCPUs, summing to 91 s.", "Our DFT code, r²SCAN relaxation (12 atoms, 189 k-points, 5 steps): 7 s on 16 vCPUs (AMD EPYC).", "Our DFT code, r²SCAN single point with band energies (12 atoms, 192 k-points, bands at 160 k-points): 24 s on 16 vCPUs (Intel Xeon).", "Our DFT code, r²SCAN single point with density of states (12 atoms, 75 k-points, 600-point k-mesh for the density of states): 6 s on 16 vCPUs (AMD EPYC).", "Our DFT code, r²SCAN+SOC single point with density of states (12 atoms, 75 k-points, 600-point k-mesh for the density of states): 38 s on 16 vCPUs (Intel Xeon).", "Together these used 60 vCPU-minutes."]}}